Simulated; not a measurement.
{"material": "monolayer SnS on Cu(100)", "family": "contacts to monolayer semiconductors", "design": {"channel": "SnS", "contact": "Cu", "face": "(100)"}, "system": "monolayer SnS on Cu(100)", "channel": "SnS", "contact": "Cu", "contact_structure": "fcc", "contact_face": "(100)", "method": "One unstrained sheet on a slab of the contact, relaxed in r²SCAN+rVV10 by our DFT code, with 0.1 eV of Gaussian smearing, from a structure that the learned potential PET-MAD had chosen and relaxed. The free sheet's HSE06 band edges, with spin–orbit shifts from r²SCAN in VASP, are placed by the electrostatic potential at the sheet's innermost atoms. The values are the cells' weighted mean.", "check_against_measurements": {"summary": "Against published spectra of 18 monolayers on clean conductors (such as those of Bruix et al.), hole barriers were 0.20 eV off (root mean square, and 0.64 at worst), and the change from one channel to another 0.13 eV off, while three monolayer transistors' electron barriers (Xing et al. and Liu et al.) were 0.16 to 0.63 eV under the calculated ones. The change from one contact to another is much less sure: in those spectra it was 0.23 eV off, no better than predicting no change (0.20), and in devices, mostly of thicker flakes that were calculated as one sheet, it was 0.34 eV off against 0.42, a gain that rests on one laboratory's series, with only 5 of 14 large calculated changes measured at half their size or more. One more measured contact gave no result, as its relaxation didn't settle. A later comparison, with one spectrum each of MoSSe, WSSe, PtTe₂, phosphorene, arsenene and PbI₂ (such as that of Sakano et al.), was worse: their hole barriers were 0.38 eV off (0.73 for phosphorene), and a change of channel 0.41 eV, against 0.73 for predicting none. Beyond those, only the dichalcogenides of Mo and W, PtSe₂, InSe and GaSe were compared. The other properties, the metallic compounds and most of the other contacts weren't.", "properties": {"electron barrier": {"bar": "missed, with an error of 0.23 eV in a change of contact in spectra, against 0.20 for predicting no change, though it met the bar in devices and, over all the spectra, for a change of channel", "least_change_taken_as_resolved": "0.45 eV"}, "hole barrier": {"bar": "missed, with an error of 0.23 eV in a change of contact in spectra, against 0.20 for predicting no change, though it met the bar in devices and, over all the spectra, for a change of channel", "least_change_taken_as_resolved": "0.45 eV"}}, "failed": {"a barrier's change between two contacts, against spectra": "an error in a change of 0.23 eV, against a bar of 0.40 and 0.20 for predicting no change, though it beat that against devices"}}, "limits": "This is an ideal, clean and static contact to an undoped sheet, unlike a metal that is evaporated straight onto one. The free sheet's edges are moved rigidly, which leaves out the contact's screening of the gap and the mixing of their states. Barriers read from transistors can be far lower. Only pure Fe, Co and Ni have spin, and no charge density wave is looked for, though a contact's free top layer can relax into one. The sheet can shift one thin slab's work function by up to about 0.3 eV.", "caution": "Some of these results are doubtful; see the notes after them.", "definitions": "The electron barrier is the sheet's conduction edge less the Fermi level, and the hole barrier the Fermi level less its valence edge. The spacing is between the two facing planes of atoms. The work of separation parts the two without letting either relax.", "free_sheet": {"structure": "puckered", "lattice_A": [3.959, 4.351], "ionisation_energy_eV": 5.134, "electron_affinity_eV": 2.996}, "values": {"electron_barrier_eV": 0.76, "hole_barrier_eV": 1.378, "work_function_of_slab_underside_eV": 4.614, "vacuum_level_change_on_adding_sheet_eV": -0.667, "rigid_work_of_separation_J_per_m2": 1.095, "spacing_between_outer_planes_A": 2.405}, "cells": [{"contact_thickness": "5 planes", "contact_strains": [0.006, -0.0049], "area_A2": 120.58, "weight": 0.5, "values": {"electron_barrier_eV": 0.749, "hole_barrier_eV": 1.389, "work_function_of_slab_underside_eV": 4.602, "vacuum_level_change_on_adding_sheet_eV": -0.662, "rigid_work_of_separation_J_per_m2": 1.096, "spacing_between_outer_planes_A": 2.41}, "largest_force_eV_per_A": 0.034, "structure_from_learned_potential": {"cell_A": [[-7.919, 4.351, 0.0], [-3.959, -13.052, 0.0], [0.0, 0.0, 26.631]], "symbols": ["Sn", "Sn", "S", "S", "Sn", "Sn", "S", "S", "Sn", "Sn", "S", "S", "Sn", "Sn", "S", "S", "Sn", "Sn", "S", "S", "Sn", "Sn", "S", "S", "Sn", "Sn", "S", "S", "Cu", "Cu", "Cu", "Cu", "Cu", "Cu", "Cu", "Cu", "Cu", "Cu", "Cu", "Cu", "Cu", "Cu", "Cu", "Cu", "Cu", "Cu", "Cu", "Cu", "Cu", "Cu", "Cu", "Cu", "Cu", "Cu", "Cu", "Cu", "Cu", "Cu", "Cu", "Cu", "Cu", "Cu", "Cu", "Cu", "Cu", "Cu", "Cu", "Cu", "Cu", "Cu", "Cu", "Cu", "Cu", "Cu", "Cu", "Cu", "Cu", "Cu", "Cu", "Cu", "Cu", "Cu", "Cu", "Cu", "Cu", "Cu", "Cu", "Cu", "Cu", "Cu", "Cu", "Cu", "Cu", "Cu", "Cu", "Cu", "Cu", "Cu", "Cu", "Cu", "Cu", "Cu", "Cu", "Cu", "Cu", "Cu", "Cu", "Cu", "Cu", "Cu", "Cu", "Cu", "Cu", "Cu", "Cu", "Cu", "Cu", "Cu", "Cu", "Cu", "Cu", "Cu", "Cu"], "positions_A": [[-14.064, -7.622, 16.459], [-11.994, -5.7, 19.538], [-14.017, -7.37, 19.117], [-11.945, -5.397, 16.933], [-13.953, -3.614, 16.494], [-11.978, -1.306, 19.359], [-13.896, -3.074, 19.093], [-12.02, -0.89, 16.74], [-14.0, 0.818, 16.405], [-12.105, 3.216, 19.312], [-14.022, 1.407, 18.952], [-12.136, 3.67, 16.71], [-9.976, -7.783, 16.496], [-7.963, -5.704, 19.501], [-9.968, -7.396, 19.142], [-7.946, -5.369, 16.904], [-9.978, -3.676, 16.514], [-8.043, -1.204, 19.281], [-9.991, -3.023, 19.016], [-8.078, -0.706, 16.673], [-10.094, 0.972, 16.474], [-8.121, 3.207, 19.406], [-10.112, 1.47, 19.001], [-8.106, 3.66, 16.802], [-6.118, 1.141, 16.417], [-4.141, 3.059, 19.631], [-6.157, 1.425, 19.05], [-4.077, 3.459, 17.096], [-4.164, -10.52, 14.145], [-6.659, -10.764, 14.117], [-4.392, -8.011, 14.091], [-6.87, -8.238, 14.062], [-9.373, -8.452, 14.057], [-2.083, -5.264, 14.066], [-4.566, -5.498, 14.192], [-7.101, -5.728, 14.134], [-9.595, -5.965, 14.11], [-2.294, -2.733, 14.054], [-4.809, -2.974, 14.071], [-7.288, -3.209, 14.074], [-9.805, -3.426, 14.043], [0.003, -0.024, 14.155], [-2.495, -0.21, 14.051], [-4.972, -0.472, 14.161], [-7.517, -0.704, 14.19], [-5.222, 2.068, 14.094], [-7.697, 1.828, 14.098], [-10.732, -7.327, 12.342], [-5.314, -11.907, 12.342], [-3.022, -9.159, 12.342], [-5.522, -9.388, 12.342], [-8.023, -9.617, 12.342], [-8.648, -2.061, 12.342], [-3.23, -6.64, 12.342], [-5.731, -6.869, 12.342], [-8.231, -7.098, 12.342], [-8.856, 0.458, 12.342], [-3.438, -4.122, 12.342], [-5.939, -4.351, 12.342], [-8.44, -4.58, 12.342], [-6.564, 3.206, 12.342], [-1.146, -1.374, 12.342], [-3.647, -1.603, 12.342], [-6.147, -1.832, 12.342], [-3.855, 0.916, 12.342], [-6.356, 0.687, 12.342], [-9.377, -8.472, 10.543], [-7.919, 4.351, 10.543], [-9.586, -5.954, 10.543], [-4.168, -10.533, 10.543], [-6.668, -10.762, 10.543], [-7.294, -3.206, 10.543], [-9.794, -3.435, 10.543], [-4.376, -8.014, 10.543], [-6.877, -8.243, 10.543], [-7.502, -0.687, 10.543], [-2.084, -5.267, 10.543], [-4.584, -5.496, 10.543], [-7.085, -5.724, 10.543], [-5.21, 2.061, 10.543], [-7.71, 1.832, 10.543], [-2.292, -2.748, 10.543], [-4.793, -2.977, 10.543], [-2.501, -0.229, 10.543], [-5.001, -0.458, 10.543], [-8.023, -9.617, 8.736], [-6.564, 3.206, 8.736], [-8.231, -7.098, 8.736], [-10.732, -7.327, 8.736], [-5.314, -11.907, 8.736], [-5.939, -4.351, 8.736], [-8.44, -4.58, 8.736], [-3.022, -9.159, 8.736], [-5.522, -9.388, 8.736], [-6.147, -1.832, 8.736], [-8.648, -2.061, 8.736], [-3.23, -6.64, 8.736], [-5.731, -6.869, 8.736], [-3.855, 0.916, 8.736], [-6.356, 0.687, 8.736], [-8.856, 0.458, 8.736], [-3.438, -4.122, 8.736], [-1.146, -1.374, 8.736], [-3.647, -1.603, 8.736], [-6.668, -10.762, 7.0], [-5.21, 2.061, 7.0], [-6.877, -8.243, 7.0], [-9.377, -8.472, 7.0], [0.0, 0.0, 7.0], [-4.584, -5.496, 7.0], [-7.085, -5.724, 7.0], [-9.586, -5.954, 7.0], [-4.168, -10.533, 7.0], [-4.793, -2.977, 7.0], [-7.294, -3.206, 7.0], [-9.794, -3.435, 7.0], [-4.376, -8.014, 7.0], [-2.501, -0.229, 7.0], [-5.001, -0.458, 7.0], [-7.502, -0.687, 7.0], [-2.084, -5.267, 7.0], [-7.71, 1.832, 7.0], [-2.292, -2.748, 7.0]]}, "structure_after_dft": {"cell_A": [[-7.919, 4.351, 0.0], [-3.959, -13.052, 0.0], [0.0, 0.0, 26.631]], "symbols": ["Sn", "Sn", "S", "S", "Sn", "Sn", "S", "S", "Sn", "Sn", "S", "S", "Sn", "Sn", "S", "S", "Sn", "Sn", "S", "S", "Sn", "Sn", "S", "S", "Sn", "Sn", "S", "S", "Cu", "Cu", "Cu", "Cu", "Cu", "Cu", "Cu", "Cu", "Cu", "Cu", "Cu", "Cu", "Cu", "Cu", "Cu", "Cu", "Cu", "Cu", "Cu", "Cu", "Cu", "Cu", "Cu", "Cu", "Cu", "Cu", "Cu", "Cu", "Cu", "Cu", "Cu", "Cu", "Cu", "Cu", "Cu", "Cu", "Cu", "Cu", "Cu", "Cu", "Cu", "Cu", "Cu", "Cu", "Cu", "Cu", "Cu", "Cu", "Cu", "Cu", "Cu", "Cu", "Cu", "Cu", "Cu", "Cu", "Cu", "Cu", "Cu", "Cu", "Cu", "Cu", "Cu", "Cu", "Cu", "Cu", "Cu", "Cu", "Cu", "Cu", "Cu", "Cu", "Cu", "Cu", "Cu", "Cu", "Cu", "Cu", "Cu", "Cu", "Cu", "Cu", "Cu", "Cu", "Cu", "Cu", "Cu", "Cu", "Cu", "Cu", "Cu", "Cu", "Cu", "Cu", "Cu"], "positions_A": [[-14.09, -7.612, 16.5], [-11.994, -5.689, 19.547], [-14.008, -7.366, 19.163], [-11.934, -5.38, 16.928], [-13.956, -3.6, 16.53], [-11.985, -1.301, 19.37], [-13.907, -3.074, 19.136], [-12.031, -0.908, 16.733], [-14.013, 0.798, 16.429], [-12.094, 3.186, 19.342], [-14.026, 1.405, 18.989], [-12.137, 3.673, 16.738], [-9.975, -7.752, 16.537], [-7.981, -5.718, 19.542], [-9.987, -7.406, 19.205], [-7.97, -5.378, 16.942], [-9.962, -3.656, 16.533], [-8.042, -1.201, 19.301], [-9.996, -3.013, 19.035], [-8.065, -0.691, 16.675], [-10.097, 0.972, 16.483], [-8.118, 3.197, 19.409], [-10.109, 1.443, 19.015], [-8.108, 3.671, 16.796], [-6.115, 1.155, 16.45], [-4.134, 3.052, 19.664], [-6.155, 1.418, 19.099], [-4.077, 3.475, 17.126], [-4.166, -10.512, 14.114], [-6.669, -10.77, 14.104], [-4.39, -8.02, 14.067], [-6.871, -8.247, 14.058], [-9.365, -8.46, 14.056], [-2.085, -5.267, 14.045], [-4.565, -5.497, 14.16], [-7.102, -5.728, 14.093], [-9.584, -5.97, 14.085], [-2.294, -2.733, 14.042], [-4.81, -2.976, 14.06], [-7.285, -3.21, 14.064], [-9.798, -3.43, 14.037], [0.003, -0.027, 14.127], [-2.496, -0.213, 14.04], [-4.973, -0.465, 14.127], [-7.524, -0.698, 14.159], [-5.218, 2.073, 14.087], [-7.698, 1.831, 14.073], [-10.732, -7.327, 12.329], [-5.314, -11.907, 12.329], [-3.022, -9.159, 12.329], [-5.522, -9.388, 12.329], [-8.023, -9.617, 12.329], [-8.648, -2.061, 12.329], [-3.23, -6.64, 12.329], [-5.731, -6.869, 12.329], [-8.231, -7.098, 12.329], [-8.856, 0.458, 12.329], [-3.438, -4.122, 12.329], [-5.939, -4.351, 12.329], [-8.44, -4.58, 12.329], [-6.564, 3.206, 12.329], [-1.146, -1.374, 12.329], [-3.647, -1.603, 12.329], [-6.147, -1.832, 12.329], [-3.855, 0.916, 12.329], [-6.356, 0.687, 12.329], [-9.377, -8.472, 10.533], [-7.919, 4.351, 10.533], [-9.586, -5.954, 10.533], [-4.168, -10.533, 10.533], [-6.668, -10.762, 10.533], [-7.294, -3.206, 10.533], [-9.794, -3.435, 10.533], [-4.376, -8.014, 10.533], [-6.877, -8.243, 10.533], [-7.502, -0.687, 10.533], [-2.084, -5.267, 10.533], [-4.584, -5.496, 10.533], [-7.085, -5.724, 10.533], [-5.21, 2.061, 10.533], [-7.71, 1.832, 10.533], [-2.292, -2.748, 10.533], [-4.793, -2.977, 10.533], [-2.501, -0.229, 10.533], [-5.001, -0.458, 10.533], [-8.023, -9.617, 8.74], [-6.564, 3.206, 8.74], [-8.231, -7.098, 8.74], [-10.732, -7.327, 8.74], [-5.314, -11.907, 8.74], [-5.939, -4.351, 8.74], [-8.44, -4.58, 8.74], [-3.022, -9.159, 8.74], [-5.522, -9.388, 8.74], [-6.147, -1.832, 8.74], [-8.648, -2.061, 8.74], [-3.23, -6.64, 8.74], [-5.731, -6.869, 8.74], [-3.855, 0.916, 8.74], [-6.356, 0.687, 8.74], [-8.856, 0.458, 8.74], [-3.438, -4.122, 8.74], [-1.146, -1.374, 8.74], [-3.647, -1.603, 8.74], [-6.668, -10.762, 7.009], [-5.21, 2.061, 7.009], [-6.877, -8.243, 7.009], [-9.377, -8.472, 7.009], [0.0, 0.0, 7.009], [-4.584, -5.496, 7.009], [-7.085, -5.724, 7.009], [-9.586, -5.954, 7.009], [-4.168, -10.533, 7.009], [-4.793, -2.977, 7.009], [-7.294, -3.206, 7.009], [-9.794, -3.435, 7.009], [-4.376, -8.014, 7.009], [-2.501, -0.229, 7.009], [-5.001, -0.458, 7.009], [-7.502, -0.687, 7.009], [-2.084, -5.267, 7.009], [-7.71, 1.832, 7.009], [-2.292, -2.748, 7.009]]}}, {"contact_thickness": "6 planes", "contact_strains": [0.006, -0.0049], "area_A2": 120.58, "weight": 0.5, "values": {"electron_barrier_eV": 0.77, "hole_barrier_eV": 1.367, "work_function_of_slab_underside_eV": 4.626, "vacuum_level_change_on_adding_sheet_eV": -0.673, "rigid_work_of_separation_J_per_m2": 1.093, "spacing_between_outer_planes_A": 2.4}, "largest_force_eV_per_A": 0.022, "structure_from_learned_potential": {"cell_A": [[-7.919, 4.351, 0.0], [-3.959, -13.052, 0.0], [0.0, 0.0, 28.426]], "symbols": ["Sn", "Sn", "S", "S", "Sn", "Sn", "S", "S", "Sn", "Sn", "S", "S", "Sn", "Sn", "S", "S", "Sn", "Sn", "S", "S", "Sn", "Sn", "S", "S", "Sn", "Sn", "S", "S", "Cu", "Cu", "Cu", "Cu", "Cu", "Cu", "Cu", "Cu", "Cu", "Cu", "Cu", "Cu", "Cu", "Cu", "Cu", "Cu", "Cu", "Cu", "Cu", "Cu", "Cu", "Cu", "Cu", "Cu", "Cu", "Cu", "Cu", "Cu", "Cu", "Cu", "Cu", "Cu", "Cu", "Cu", "Cu", "Cu", "Cu", "Cu", "Cu", "Cu", "Cu", "Cu", "Cu", "Cu", "Cu", "Cu", "Cu", "Cu", "Cu", "Cu", "Cu", "Cu", "Cu", "Cu", "Cu", "Cu", "Cu", "Cu", "Cu", "Cu", "Cu", "Cu", "Cu", "Cu", "Cu", "Cu", "Cu", "Cu", "Cu", "Cu", "Cu", "Cu", "Cu", "Cu", "Cu", "Cu", "Cu", "Cu", "Cu", "Cu", "Cu", "Cu", "Cu", "Cu", "Cu", "Cu", "Cu", "Cu", "Cu", "Cu", "Cu", "Cu", "Cu", "Cu", "Cu", "Cu", "Cu", "Cu", "Cu", "Cu", "Cu", "Cu", "Cu", "Cu", "Cu", "Cu", "Cu", "Cu", "Cu", "Cu", "Cu", "Cu", "Cu", "Cu"], "positions_A": [[-14.065, -7.623, 18.255], [-11.997, -5.698, 21.335], [-14.02, -7.369, 20.914], [-11.947, -5.396, 18.73], [-13.954, -3.612, 18.293], [-11.98, -1.305, 21.155], [-13.898, -3.073, 20.894], [-12.022, -0.891, 18.535], [-14.002, 0.817, 18.201], [-12.107, 3.218, 21.109], [-14.024, 1.408, 20.747], [-12.138, 3.671, 18.507], [-9.978, -7.781, 18.293], [-7.966, -5.702, 21.299], [-9.97, -7.394, 20.94], [-7.948, -5.369, 18.702], [-9.98, -3.676, 18.312], [-8.045, -1.201, 21.073], [-9.993, -3.022, 20.813], [-8.08, -0.706, 18.465], [-10.097, 0.972, 18.271], [-8.123, 3.206, 21.202], [-10.114, 1.471, 20.797], [-8.108, 3.659, 18.598], [-6.118, 1.142, 18.211], [-4.143, 3.06, 21.426], [-6.159, 1.425, 20.844], [-4.079, 3.46, 18.891], [-4.163, -10.518, 15.937], [-6.658, -10.763, 15.912], [-4.392, -8.011, 15.885], [-6.87, -8.237, 15.857], [-9.372, -8.452, 15.851], [-2.083, -5.263, 15.859], [-4.566, -5.497, 15.984], [-7.1, -5.728, 15.926], [-9.594, -5.964, 15.902], [-2.294, -2.731, 15.848], [-4.809, -2.975, 15.865], [-7.287, -3.21, 15.868], [-9.805, -3.424, 15.838], [0.003, -0.022, 15.948], [-2.494, -0.209, 15.845], [-4.971, -0.472, 15.954], [-7.517, -0.704, 15.983], [-5.221, 2.068, 15.887], [-7.697, 1.829, 15.891], [-10.732, -7.327, 14.134], [-5.314, -11.907, 14.134], [-3.022, -9.159, 14.134], [-5.522, -9.388, 14.134], [-8.023, -9.617, 14.134], [-8.648, -2.061, 14.134], [-3.23, -6.64, 14.134], [-5.731, -6.869, 14.134], [-8.231, -7.098, 14.134], [-8.856, 0.458, 14.134], [-3.438, -4.122, 14.134], [-5.939, -4.351, 14.134], [-8.44, -4.58, 14.134], [-6.564, 3.206, 14.134], [-1.146, -1.374, 14.134], [-3.647, -1.603, 14.134], [-6.147, -1.832, 14.134], [-3.855, 0.916, 14.134], [-6.356, 0.687, 14.134], [-9.377, -8.472, 12.337], [-7.919, 4.351, 12.337], [-9.586, -5.954, 12.337], [-4.168, -10.533, 12.337], [-6.668, -10.762, 12.337], [-7.294, -3.206, 12.337], [-9.794, -3.435, 12.337], [-4.376, -8.014, 12.337], [-6.877, -8.243, 12.337], [-7.502, -0.687, 12.337], [-2.084, -5.267, 12.337], [-4.584, -5.496, 12.337], [-7.085, -5.724, 12.337], [-5.21, 2.061, 12.337], [-7.71, 1.832, 12.337], [-2.292, -2.748, 12.337], [-4.793, -2.977, 12.337], [-2.501, -0.229, 12.337], [-5.001, -0.458, 12.337], [-8.023, -9.617, 10.543], [-6.564, 3.206, 10.543], [-8.231, -7.098, 10.543], [-10.732, -7.327, 10.543], [-5.314, -11.907, 10.543], [-5.939, -4.351, 10.543], [-8.44, -4.58, 10.543], [-3.022, -9.159, 10.543], [-5.522, -9.388, 10.543], [-6.147, -1.832, 10.543], [-8.648, -2.061, 10.543], [-3.23, -6.64, 10.543], [-5.731, -6.869, 10.543], [-3.855, 0.916, 10.543], [-6.356, 0.687, 10.543], [-8.856, 0.458, 10.543], [-3.438, -4.122, 10.543], [-1.146, -1.374, 10.543], [-3.647, -1.603, 10.543], [-6.668, -10.762, 8.738], [-5.21, 2.061, 8.738], [-6.877, -8.243, 8.738], [-9.377, -8.472, 8.738], [0.0, 0.0, 8.738], [-4.584, -5.496, 8.738], [-7.085, -5.724, 8.738], [-9.586, -5.954, 8.738], [-4.168, -10.533, 8.738], [-4.793, -2.977, 8.738], [-7.294, -3.206, 8.738], [-9.794, -3.435, 8.738], [-4.376, -8.014, 8.738], [-2.501, -0.229, 8.738], [-5.001, -0.458, 8.738], [-7.502, -0.687, 8.738], [-2.084, -5.267, 8.738], [-7.71, 1.832, 8.738], [-2.292, -2.748, 8.738], [-5.314, -11.907, 7.0], [-3.855, 0.916, 7.0], [-5.522, -9.388, 7.0], [-8.023, -9.617, 7.0], [-6.564, 3.206, 7.0], [-3.23, -6.64, 7.0], [-5.731, -6.869, 7.0], [-8.231, -7.098, 7.0], [-10.732, -7.327, 7.0], [-3.438, -4.122, 7.0], [-5.939, -4.351, 7.0], [-8.44, -4.58, 7.0], [-3.022, -9.159, 7.0], [-1.146, -1.374, 7.0], [-3.647, -1.603, 7.0], [-6.147, -1.832, 7.0], [-8.648, -2.061, 7.0], [-6.356, 0.687, 7.0], [-8.856, 0.458, 7.0]]}, "structure_after_dft": {"cell_A": [[-7.919, 4.351, 0.0], [-3.959, -13.052, 0.0], [0.0, 0.0, 28.426]], "symbols": ["Sn", "Sn", "S", "S", "Sn", "Sn", "S", "S", "Sn", "Sn", "S", "S", "Sn", "Sn", "S", "S", "Sn", "Sn", "S", "S", "Sn", "Sn", "S", "S", "Sn", "Sn", "S", "S", "Cu", "Cu", "Cu", "Cu", "Cu", "Cu", "Cu", "Cu", "Cu", "Cu", "Cu", "Cu", "Cu", "Cu", "Cu", "Cu", "Cu", "Cu", "Cu", "Cu", "Cu", "Cu", "Cu", "Cu", "Cu", "Cu", "Cu", "Cu", "Cu", "Cu", "Cu", "Cu", "Cu", "Cu", "Cu", "Cu", "Cu", "Cu", "Cu", "Cu", "Cu", "Cu", "Cu", "Cu", "Cu", "Cu", "Cu", "Cu", "Cu", "Cu", "Cu", "Cu", "Cu", "Cu", "Cu", "Cu", "Cu", "Cu", "Cu", "Cu", "Cu", "Cu", "Cu", "Cu", "Cu", "Cu", "Cu", "Cu", "Cu", "Cu", "Cu", "Cu", "Cu", "Cu", "Cu", "Cu", "Cu", "Cu", "Cu", "Cu", "Cu", "Cu", "Cu", "Cu", "Cu", "Cu", "Cu", "Cu", "Cu", "Cu", "Cu", "Cu", "Cu", "Cu", "Cu", "Cu", "Cu", "Cu", "Cu", "Cu", "Cu", "Cu", "Cu", "Cu", "Cu", "Cu", "Cu", "Cu", "Cu", "Cu", "Cu", "Cu", "Cu", "Cu"], "positions_A": [[-14.085, -7.615, 18.279], [-12.0, -5.683, 21.336], [-14.016, -7.356, 20.93], [-11.948, -5.369, 18.729], [-13.964, -3.598, 18.303], [-11.981, -1.3, 21.151], [-13.907, -3.073, 20.892], [-12.02, -0.903, 18.526], [-14.01, 0.799, 18.206], [-12.094, 3.182, 21.134], [-14.023, 1.399, 20.766], [-12.134, 3.679, 18.538], [-9.993, -7.759, 18.309], [-7.981, -5.713, 21.311], [-9.992, -7.398, 20.954], [-7.971, -5.379, 18.719], [-9.97, -3.655, 18.308], [-8.041, -1.21, 21.088], [-9.992, -3.017, 20.811], [-8.065, -0.694, 18.47], [-10.094, 0.979, 18.266], [-8.12, 3.194, 21.216], [-10.11, 1.445, 20.8], [-8.111, 3.668, 18.614], [-6.123, 1.148, 18.229], [-4.138, 3.059, 21.44], [-6.159, 1.429, 20.87], [-4.083, 3.48, 18.903], [-4.168, -10.514, 15.897], [-6.672, -10.772, 15.893], [-4.386, -8.02, 15.861], [-6.869, -8.249, 15.842], [-9.363, -8.459, 15.843], [-2.086, -5.268, 15.839], [-4.568, -5.496, 15.938], [-7.103, -5.73, 15.88], [-9.588, -5.968, 15.88], [-2.295, -2.732, 15.829], [-4.808, -2.972, 15.854], [-7.287, -3.21, 15.854], [-9.797, -3.429, 15.821], [0.005, -0.021, 15.901], [-2.496, -0.216, 15.831], [-4.975, -0.463, 15.908], [-7.522, -0.7, 15.941], [-5.219, 2.074, 15.878], [-7.7, 1.835, 15.869], [-10.732, -7.327, 14.116], [-5.314, -11.907, 14.116], [-3.022, -9.159, 14.116], [-5.522, -9.388, 14.116], [-8.023, -9.617, 14.116], [-8.648, -2.061, 14.116], [-3.23, -6.64, 14.116], [-5.731, -6.869, 14.116], [-8.231, -7.098, 14.116], [-8.856, 0.458, 14.116], [-3.438, -4.122, 14.116], [-5.939, -4.351, 14.116], [-8.44, -4.58, 14.116], [-6.564, 3.206, 14.116], [-1.146, -1.374, 14.116], [-3.647, -1.603, 14.116], [-6.147, -1.832, 14.116], [-3.855, 0.916, 14.116], [-6.356, 0.687, 14.116], [-9.377, -8.472, 12.328], [-7.919, 4.351, 12.328], [-9.586, -5.954, 12.328], [-4.168, -10.533, 12.328], [-6.668, -10.762, 12.328], [-7.294, -3.206, 12.328], [-9.794, -3.435, 12.328], [-4.376, -8.014, 12.328], [-6.877, -8.243, 12.328], [-7.502, -0.687, 12.328], [-2.084, -5.267, 12.328], [-4.584, -5.496, 12.328], [-7.085, -5.724, 12.328], [-5.21, 2.061, 12.328], [-7.71, 1.832, 12.328], [-2.292, -2.748, 12.328], [-4.793, -2.977, 12.328], [-2.501, -0.229, 12.328], [-5.001, -0.458, 12.328], [-8.023, -9.617, 10.542], [-6.564, 3.206, 10.542], [-8.231, -7.098, 10.542], [-10.732, -7.327, 10.542], [-5.314, -11.907, 10.542], [-5.939, -4.351, 10.542], [-8.44, -4.58, 10.542], [-3.022, -9.159, 10.542], [-5.522, -9.388, 10.542], [-6.147, -1.832, 10.542], [-8.648, -2.061, 10.542], [-3.23, -6.64, 10.542], [-5.731, -6.869, 10.542], [-3.855, 0.916, 10.542], [-6.356, 0.687, 10.542], [-8.856, 0.458, 10.542], [-3.438, -4.122, 10.542], [-1.146, -1.374, 10.542], [-3.647, -1.603, 10.542], [-6.668, -10.762, 8.755], [-5.21, 2.061, 8.755], [-6.877, -8.243, 8.755], [-9.377, -8.472, 8.755], [0.0, 0.0, 8.755], [-4.584, -5.496, 8.755], [-7.085, -5.724, 8.755], [-9.586, -5.954, 8.755], [-4.168, -10.533, 8.755], [-4.793, -2.977, 8.755], [-7.294, -3.206, 8.755], [-9.794, -3.435, 8.755], [-4.376, -8.014, 8.755], [-2.501, -0.229, 8.755], [-5.001, -0.458, 8.755], [-7.502, -0.687, 8.755], [-2.084, -5.267, 8.755], [-7.71, 1.832, 8.755], [-2.292, -2.748, 8.755], [-5.314, -11.907, 7.022], [-3.855, 0.916, 7.022], [-5.522, -9.388, 7.022], [-8.023, -9.617, 7.022], [-6.564, 3.206, 7.022], [-3.23, -6.64, 7.022], [-5.731, -6.869, 7.022], [-8.231, -7.098, 7.022], [-10.732, -7.327, 7.022], [-3.438, -4.122, 7.022], [-5.939, -4.351, 7.022], [-8.44, -4.58, 7.022], [-3.022, -9.159, 7.022], [-1.146, -1.374, 7.022], [-3.647, -1.603, 7.022], [-6.147, -1.832, 7.022], [-8.648, -2.061, 7.022], [-6.356, 0.687, 7.022], [-8.856, 0.458, 7.022]]}}], "notes_on_the_results": {"notes": ["the sheet is chemically bound, by over 1 J/m², so mixed states may lie in its gap, and the barriers only say where the free sheet's edges would lie"]}, "run_times": ["starting structure from the learned potential PET-MAD, 2 runs (123 to 142 atoms): 84 to 112 s each on 16 vCPUs (AMD EPYC).", "r²SCAN+rVV10 relaxation in our DFT code, 2 runs (123 to 142 atoms): 613 to 914 s each on 60 vCPUs (AMD EPYC, Intel Xeon).", "r²SCAN+rVV10 single point in our DFT code, 2 runs (123 to 142 atoms): 369 to 553 s each on 60 vCPUs (AMD EPYC, Intel Xeon).", "r²SCAN+rVV10 single points on the whole and its two parts in our DFT code, 2 runs (123 to 142 atoms): 241 to 275 s each on 60 vCPUs (AMD EPYC)."]}